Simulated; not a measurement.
{"formula": "Ba3RuO7", "space_group": "P4/mbm", "property": "orbital make-up of the electronic states", "method": {"name": "r²SCAN, with Löwdin's projections of the states", "program": "our DFT code", "known_error": "In our tests on 61 crystals, our DFT code and VASP agreed within 0.05 eV on a centre and 1 point on a share nine times in ten, but another choice of orbitals often changes a share by 10 to 60% of itself, and typically moves a centre by 0.1 eV, or by 0.3 for an early metal's d and 0.7 for a metal's p."}, "notes": ["Our DFT code projects the states on free atoms' orbitals, made orthogonal by Löwdin's method, and our own script averages over energy, so counts and shares are approximate.", "A shell's centre is the mean energy of the middle 80% of its filled states, over all its element's atoms, and its marks are the means around their 10% and 90% points. Its count includes its share of the bonds, so a formally empty shell has one too.", "What a shell has below the lowest energy that is counted, as in the 2s bands of N, O and F, is left out, so its count can be short.", "Energies are from the Fermi level, and states are counted down to −12 eV, or −17 for Ba 5p. A shell may have gaps between its marks, so its centre is a mean and needn't be a level. Weight in a distant band can pull a mark far out, and the centre too.", "Densities of states are of both spins, and are converged to about 5%, except beside narrow peaks and in dips. Those at the Fermi level are averaged over about 0.1 eV, so beside a steep edge they take in its tail.", "The rest of the states lies in shells that aren't named, such as most elements' outer s, or in no orbital, as between the atoms. Most metals' empty p shells aren't projected on, so their neighbours' counts and shares take in part of that weight.", "The empty d shell of Ba is projected on for the shares, and not for the counts.", "The d shell of Ba is wide enough to take in part of the neighbours' states, so its weight at the Fermi level can be too high.", "These states are calculated without spin–orbit coupling, which would split Ba 5p."], "caution": "The crystal's structure or ground state is in some doubt; see the notes after the results.", "values": {"filled_shells": {"Ba 5p": {"electrons_per_atom": 5.9, "centre_eV": -11.01, "lower_mark_eV": -11.7, "upper_mark_eV": -9.9}, "Ru 4d": {"electrons_per_atom": 5.2, "centre_eV": -5.99, "lower_mark_eV": -6.4, "upper_mark_eV": -5.0}, "O 2p": {"electrons_per_atom": 5.0, "centre_eV": -2.29, "lower_mark_eV": -5.7, "upper_mark_eV": -0.6}}, "states_at_the_fermi_level_per_eV_per_atom": 0.18, "mean_states_per_eV_per_atom_in_ranges_from_the_fermi_level": {"−1.5 to 0 eV": 0.84, "−0.3 to 0 eV": 0.58, "0 to 0.3 eV": 0.49, "0 to 1.5 eV": 0.36}, "shares_at_the_fermi_level_percent": {"O 2p": 77, "Ru 4d": 13, "Ba 5d": 5, "the rest": 5}, "states_at_the_fermi_level_per_eV_per_atom_of_its_element": {"Ba 5d": 0.033, "Ru 4d": 0.26, "O 2p": 0.21}}, "structure": {"cell": {"a": 7.775, "c": 5.684}, "sites": [["Ba", "2a", 0, 0, 0], ["Ba", "4h", 0.1816, 0.6816, 0.5], ["Ru", "2d", 0, 0.5, 0], ["O", "2b", 0, 0, 0.5], ["O", "4g", 0.1685, 0.6685, 0], ["O", "8k", 0.3821, 0.8821, 0.233]], "relaxed_in": "r²SCAN", "starting_structure": "a calculated one from the Alexandria database"}, "ground_state": {"method": "r²SCAN", "program": "our DFT code", "energy_above_hull_meV_per_atom": 136, "magnetic_order": "none"}, "notes_on_the_results": {"notes": ["Within 1.5 eV of the Fermi level the density of states, per eV and atom and averaged over about 0.1 eV, is highest (1.27) at +0.40 eV. It stays above half of that from +0.18 to +0.62 eV. Within 1.5 eV of the Fermi level it is lowest (0.000) at the upper end of that range.", "The remaining notes are on the crystal's structure and ground state.", "The ground state's bands, in r²SCAN, touch or overlap only slightly, and that functional can close a real gap."]}, "run_times": {"this_property": ["Our DFT code, r²SCAN single point with density of states, 2 runs (22 atoms, 150 k-points, 972-point k-mesh for the density of states): 26 to 37 s each on 16 vCPUs (AMD EPYC).", "Of these, the runs added for the analysis of the shells (methods run: r²SCAN) used 6.9 vCPU-minutes.", "Of these, the runs added for the analysis of the Fermi level (methods run: r²SCAN) used 9.9 vCPU-minutes.", "A calculation may also rest on runs that weren't added for it."]}}